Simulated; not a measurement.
{"formula": "Pt2Te3", "space_group": "R-3m", "property": "Seebeck coefficient against doping and temperature", "of": {"carriers": "electrons"}, "method": {"name": "Boltzmann equation at a constant relaxation time, on r²SCAN's bands with spin–orbit coupling and without rVV10", "program": "The DFT code and BoltzTraP2 26.3.1", "known_error": "In our tests on six undoped semimetals at 300 K, it had the wrong sign in four, and missed the measured coefficients by 9 to 177 μV/K. In later tests with the DFT code on ScAs and WSi₂, whose bands overlap by over 1 eV, it had the right signs, and missed their small coefficients by up to 7 μV/K. Our only test on a doped crystal whose bands overlap by over 0.1 eV in r²SCAN was Cu₃SbSe₄, which is really a semiconductor, and there it missed measured coefficients by up to 340 μV/K."}, "notes": ["Each mass is that of one parabolic band with as many electrons and the same conductivity or Seebeck coefficient. Those are of the electrons alone, and count the undoped crystal's own among them. The Seebeck mass is null where no such band was found.", "The values without an axis are for grains of all orientations side by side.", "While one sign of carrier conducts, the coefficient depends on how the relaxation time changes with energy, and not on its length. The second set of values has scattering in proportion to the density of states, which in doped crystals missed measurements by more, nearly always falling short, and sometimes had the wrong sign. Among undoped semimetals it had the measured sign in CoSi, NbP, NbAs, TaAs and ScAs, but on r²SCAN's bands not in Fe₂VAl.", "Doping only moves the Fermi level in the static crystal's bands, which is crude at 10²¹ per cm³. Phonon drag and polarons are left out, and whether the crystal can be so doped or so heated isn't calculated."], "caution": "Some of these results are doubtful; see the notes after them.", "values": {"seebeck_coefficient_microvolt_per_K": null}, "structure": {"cell": {"a": 4.012, "c": 51.682}, "sites": [["Pt", "6c", 0, 0, 0.0514], ["Pt", "6c", 0, 0, 0.1526], ["Te", "6c", 0, 0, 0.255], ["Te", "6c", 0, 0, 0.3585], ["Te", "6c", 0, 0, 0.4626]], "relaxed_in": "r²SCAN+rVV10", "starting_structure": "a calculated one from the Materials Project"}, "ground_state": {"method": "r²SCAN+rVV10", "program": "dft", "energy_above_hull_meV_per_atom": 0, "magnetic_order": "none"}, "notes_on_the_results": {"notes": ["The interpolation misses further points by about 29 meV, which is more than our check allows. So the figures are only a guide, and aren't counted as this crystal's values.", "The undoped crystal's own electrons and holes change the coefficient by 10 μV/K or more up to 10²¹ per cm³ at 300 K, up to 10²¹ at 600 K and up to 10²¹ at 900 K, and the second set's often at heavier doping and lower temperature too. Those values, of which some even have their sign reversed, hang on the overlap, and on giving electrons and holes the same relaxation time. r²SCAN can close a real gap.", "The bands have an overlap of 2.39 eV, against an overlap of 2.26 eV without spin–orbit coupling. A narrow gap or an overlap can change much with the method, and these results with it.", "Within 0.3 eV of their bottom, the conduction bands have minima at a point near k = (0.33, 0.32, 0.23) (2 valleys). Here k is in the reciprocal axes of the conventional cell. Valleys with a barrier of under 15 meV between them count as one.", "BoltzTraP2 interpolated the bands from 676 k-points that symmetry leaves distinct, and misses further points in and around the overlap by about 29 meV.", "If the real crystal has a gap, even HSE06 may leave it too narrow or closed, since the structure was relaxed without one, which can move the bonds that set it.", "The undoped values hang on the overlap, and the coefficient above all on the assumption that electrons and holes have the same relaxation time.", "No doping that was calculated gives the coefficient the carriers' own sign, so they have no power factor.", "The remaining notes are on the crystal's structure and ground state.", "The crystal's relaxation began in space group C2/m with 10 atoms in the primitive cell, and ended within 0.03 Å of the higher symmetry of space group R-3m."]}, "run_times": {"this_property": ["r²SCAN single point (10 atoms, 48 k-points): 12 s on 4 vCPUs (AMD EPYC).", "r²SCAN single point (10 atoms, 384 k-points): 12 s on 16 vCPUs (AMD EPYC).", "r²SCAN single point with band energies (10 atoms, 200 k-points, bands at 282 k-points): 36 s on 16 vCPUs (AMD EPYC).", "r²SCAN+SOC single point with band energies, 6 runs (10 atoms, 200 k-points): from 35 s (bands at 50 k-points) to 1.8 min (bands at 140 k-points) on 16 vCPUs (AMD EPYC), summing to 6.6 min.", "BoltzTraP2, band interpolation and Boltzmann transport (10 atoms, 18 bands, 676 irreducible k-points): 40 s on 4 vCPUs (AMD EPYC).", "BoltzTraP2, band interpolation and search for valleys (10 atoms, 18 bands, 676 irreducible k-points): 23 s on 4 vCPUs (AMD EPYC).", "Together these used 2.1 vCPU-hours."]}}